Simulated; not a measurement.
{"formula": "ZrO2", "space_group": "Pbca", "property": "Seebeck coefficient against doping and temperature", "of": {"carriers": "holes"}, "method": {"name": "Boltzmann equation at a constant relaxation time, on r²SCAN's bands with spin–orbit coupling", "program": "The DFT code and BoltzTraP2 26.3.1", "known_error": "In our only tests with gaps over 1 eV in r²SCAN, on three oxides and TiCoSb, whose gaps reach 2.2 eV, it fell short of all 14 measured coefficients, typically by a third. Our checks add no k-points between the lines that a note describes, so a value can occasionally be off by several times what they show, above all where many bands cross near an edge, as in a supercell."}, "notes": ["Each mass is that of one parabolic band with as many holes and the same conductivity or Seebeck coefficient.", "The values without an axis are for grains of all orientations side by side.", "While one sign of carrier conducts, the coefficient depends on how the relaxation time changes with energy, and not on its length. The second set of values has scattering in proportion to the density of states, which in doped crystals missed measurements by more, nearly always falling short, and sometimes had the wrong sign.", "Doping only moves the Fermi level in the static crystal's bands, which is crude at 10²¹ per cm³. Phonon drag and polarons are left out, and whether the crystal can be so doped or so heated isn't calculated.", "The remaining notes are on the crystal's structure and ground state.", "The gap in r²SCAN is typically 20 to 30% too narrow, by our tests."], "caution": "Some of these results are doubtful; see the notes after them.", "structure": {"cell": {"a": 5.099, "b": 10.092, "c": 5.27}, "sites": [["Zr", "8c", 0.247, 0.1156, 0.0342], ["O", "8c", 0.0021, 0.0222, 0.7388], ["O", "8c", 0.1277, 0.7104, 0.3742]], "relaxed_in": "r²SCAN", "starting_structure": "a calculated one from the Materials Project"}, "values": {"net_doping_per_cm3": [1e+18, 1e+19, 1e+20, 1e+21], "seebeck_coefficient_microvolt_per_K": {"300 K": [710, 512, 315, 133], "600 K": [802, 604, 406, 217], "900 K": [858, 659, 461, 267]}, "seebeck_coefficient_with_scattering_by_density_of_states_microvolt_per_K": {"300 K": [662, 464, 269, 91], "600 K": [742, 544, 346, 155], "900 K": [796, 598, 400, 207]}, "seebeck_coefficient_by_axis_microvolt_per_K": {"a": {"300 K": [696, 497, 300, 112], "600 K": [769, 571, 373, 180], "900 K": [827, 628, 431, 238]}, "b": {"300 K": [null, null, null, null], "600 K": [824, 626, 431, 273], "900 K": [932, 734, 536, 349]}, "c": {"300 K": [732, 534, 336, 149], "600 K": [816, 618, 420, 227], "900 K": [858, 660, 462, 265]}}, "conductivity_over_relaxation_time_1e18_per_ohm_m_s": {"300 K": [0.009, 0.09, 0.9, 8.5], "600 K": [0.0077, 0.077, 0.76, 7.3], "900 K": [0.0065, 0.065, 0.65, 6.2]}, "conductivity_over_relaxation_time_by_axis_1e18_per_ohm_m_s": {"a": {"300 K": [0.01, 0.1, 0.99, 8.7], "600 K": [0.0071, 0.07, 0.7, 6.2], "900 K": [0.0051, 0.051, 0.5, 4.6]}, "b": {"300 K": [null, null, null, null], "600 K": [0.0018, 0.018, 0.18, 1.6], "900 K": [0.002, 0.02, 0.2, 2.0]}, "c": {"300 K": [0.014, 0.14, 1.4, 15], "600 K": [0.014, 0.14, 1.4, 14], "900 K": [0.012, 0.12, 1.2, 12]}}, "fermi_level_below_the_valence_band_top_eV": {"300 K": [-0.15, -0.09, -0.03, 0.06], "600 K": [-0.36, -0.24, -0.12, 0.02], "900 K": [-0.59, -0.41, -0.23, -0.05]}, "conductivity_mass_in_electron_masses": {"300 K": [3.1, 3.1, 3.1, 3.3], "600 K": [3.7, 3.7, 3.7, 3.9], "900 K": [4.3, 4.3, 4.4, 4.5]}, "seebeck_mass_in_electron_masses": {"300 K": [5.3, 5.3, 5.3, 5.2], "600 K": [5.5, 5.5, 5.5, 5.6], "900 K": [5.6, 5.6, 5.6, 5.6]}, "highest_power_factor_over_relaxation_time_1e10_W_per_m_K2_s": {"300 K": 15, "600 K": 34, "900 K": 45}, "doping_at_that_power_factor_per_cm3": {"300 K": 8e+20, "600 K": 1e+21, "900 K": 1e+21}, "seebeck_coefficient_at_that_power_factor_microvolt_per_K": {"300 K": 152, "600 K": 217, "900 K": 267}, "gap_of_these_bands_eV": 4.28}, "ground_state": {"method": "r²SCAN", "program": "dft", "energy_above_hull_meV_per_atom": 13, "magnetic_order": "none"}, "notes_on_the_results": {"notes": ["The bands have a gap of 4.28 eV, against a gap of 4.28 eV without spin–orbit coupling.", "Within 0.3 eV of their top, the valence bands have maxima at Γ (one valley), at Γ (one valley, 0.02 eV lower), at the zone-boundary point k = (0, 0.5, 0) (one valley, 0.11 eV lower), at a point near k = (0.15, 0, 0) (2 valleys, 0.20 eV lower) and further off at other points. Here k is in the reciprocal axes of the conventional cell. Valleys with a barrier of under 15 meV between them count as one. Where two bands cross, the interpolation can make the crossing look like a valley.", "The sums count the calculated bands' states within 1.2 eV of the band edges, with BoltzTraP2's limit on the Fermi function's argument (fd._FD_XMAX) set to 60. For the second set, our script finds the mean squared velocity at each energy in bins of 0.005 meV, on up to eight randomly shifted k-meshes.", "BoltzTraP2 interpolated the bands from 522 k-points that symmetry leaves distinct, and misses further points near the edges by about 2 meV. The crystal's lattice planes lie up to 10.1 Å apart, so each k-point near a band edge was put on a line of 12 across the zone, at right angles to those planes. As a check, the sums were repeated with lines of half as many, and with a Fourier series that is smoother from one line to the next, each time with other random shifts. That changes the given tables of Seebeck coefficients and conductivities by 5% or less, with a coefficient's size taken as at least 86 μV/K and at most 500. Any that it changes by over 5%, or doesn't give, is null, as is an axis's coefficient wherever its conductivity is. So is any mass or power factor that rests on one, or itself changes by over 10%, or whose best doping isn't settled.", "The highest power factor is sought among the dopings of 10¹⁷ to 10²¹ per cm³ that give the coefficient the carriers' own sign, and leave the Fermi level within 0.5 eV of the gap. At 600 and 900 K it is still rising at one of those limits.", "The remaining notes are on the crystal's structure and ground state.", "The crystal lies 13 meV per atom above another structure of this formula, a measured one (COD 2300296) in space group P2_1/c."]}, "run_times": {"this_property": ["r²SCAN+SOC single point with band energies, 6 runs (24 atoms, 48 k-points): from 16 s (bands at 9 k-points) to 3.2 min (bands at 143 k-points) on 16 vCPUs, summing to 8.4 min.", "BoltzTraP2, band interpolation and Boltzmann transport, 3 runs (24 atoms, 25 bands): from 42 s (522 irreducible k-points) to 64 s (327 irreducible k-points) on 4 vCPUs (AMD EPYC), summing to 2.7 min.", "BoltzTraP2, band interpolation and search for valleys (24 atoms, 25 bands, 242 irreducible k-points): 7 s on 4 vCPUs (AMD EPYC).", "Together these used 2.4 vCPU-hours."]}}